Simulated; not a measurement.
{"formula": "YbRuRhGe2", "space_group": "I-4m2", "property": "electric field gradients and quadrupole couplings", "method": {"name": "r²SCAN", "program": "dft", "known_error": "In our tests on 74 crystals, none a known magnet or with a U, 83 quadrupole couplings lay typically 10% from the measured ones, but small ones can be far off, and in four salts with nearly degenerate d orbitals Fe's Mössbauer splittings were mostly 1.6 to 3 times too large."}, "notes": ["The gradients are for atoms at rest. Vzz is the tensor's principal value of largest size. A coupling is the size of eQVzz/h, for the isotope's tabulated quadrupole moment Q (Stone, IAEA, INDC(NDS)-0833, 2021).", "Spin–orbit coupling is left out, which can move the gradients at and beside Yb. In our tests it moved some heavy elements' by next to nothing, and Bi's in Bi₂Se₃ by over half.", "The gradients are those of the magnetic state, whose order, uneven filling of the orbitals or slight distortion can give a site a gradient or an asymmetry that the structure's symmetry forbids. Where it makes a site's atoms differ, the largest is given. An NQR line leaves out the hyperfine field of that order, which would split it.", "The remaining notes are on the crystal's structure and ground state.", "r²SCAN binds trivalent Yb too weakly, by about 0.6 eV for each Yb atom beyond its usual error, and divalent YbCl₂ by 0.4, in our tests against measurement. It also puts Yb's filled 4f levels too high, which narrows the gap of a compound of divalent Yb or closes it."], "caution": "Some of these results are doubtful; see the notes after them.", "values": {"sites": {"Yb": {"Vzz_1e21_V_per_m2": null}, "Ru": {"Vzz_1e21_V_per_m2": 1.12, "asymmetry": 0.0, "isotope": "101Ru", "quadrupole_coupling_size_MHz": 12.4, "highest_NQR_line_MHz": 3.73}, "Rh": {"Vzz_1e21_V_per_m2": 3.35, "asymmetry": 0.0}, "Ge": {"Vzz_1e21_V_per_m2": 5.77, "asymmetry": 0.75, "Vzz_axis": "along c (towards a neighbouring Ge)", "isotope": "73Ge", "quadrupole_coupling_size_MHz": 27.3, "highest_NQR_line_MHz": 4.34}}}, "structure": {"cell": {"a": 4.181, "c": 10.062}, "sites": [["Yb", "2a", 0, 0, 0], ["Ru", "2c", 0, 0.5, 0.25], ["Rh", "2d", 0, 0.5, 0.75], ["Ge", "4e", 0, 0, 0.3719]], "relaxed_in": "r²SCAN", "starting_structure": "a calculated one from the Open Quantum Materials Database"}, "ground_state": {"method": "r²SCAN", "program": "dft", "energy_above_hull_meV_per_atom": 0, "magnetic_order": "ferromagnetic", "kind_of_order_is_decided_in_this_method": false}, "notes_on_the_results": {"notes": ["In 10²¹ V/m², Vzz comes out as −13.9 (asymmetry 0.00) at Yb. That isn't given as a value, since the f shell may be partly filled, and this calculation can't be relied on for which of its orbitals are filled.", "By Löwdin's projections, Ge's p orbital along the axis of Vzz holds 0.88 electrons, and the two across it 0.98 each on average. These counts move charge from anions to cations, so they compare only between sites with like neighbours, and to about 0.03 electron. In our tests an imbalance of under 0.2 electron followed the gradient poorly.", "At Ru and Rh, a coarser mesh of k-points may change the gradient by up to a quarter, or by 0.04 × 10²¹ V/m² where it is small.", "The remaining notes are on the crystal's structure and ground state.", "The magnetic order is undecided, since the lowest states are too close to rank with confidence. DFT often gives a metal weak moments that the real one lacks, so this one's may not be real.", "Spin–orbit coupling takes the ground state's density of states at the Fermi level from 0.81 to 1.32 per eV per atom. So large a change may come from a sharp peak, and is then unreliable."]}, "run_times": {"this_property": ["r²SCAN single point with electric field gradients (5 atoms, 4,608 k-points, spin-polarised): 8.7 min on 16 vCPUs (Intel Xeon).", "r²SCAN single point with electric field gradients (5 atoms, 2,025 k-points, spin-polarised): 4.5 min on 4 vCPUs (Intel Xeon).", "r²SCAN single point (5 atoms, 1,152 k-points, spin-polarised): 2.8 min on 4 vCPUs (Intel Xeon).", "Together these used 2.8 vCPU-hours."]}}